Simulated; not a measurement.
{"formula": "LaIn3", "space_group": "Pm-3m", "property": "sound speeds, the Debye temperature, and rough estimates of the thermal conductivity", "method": {"name": "Christoffel's equation for sound, starting from the crystal as relaxed in AM05", "program": "VASP 6.6.1", "run_in": "AM05", "by_quantity": ["Debye temperature, longitudinal speed of sound, transverse speed of sound: AM05, from the elastic constants"], "in_general": "The elastic constants, from strained cells in the ground state's own method, give the speeds and the Debye temperature. Cahill's model gives the conductivity of a glass, and Slack's formula a rough one for the crystal, with no scattering calculated and the anharmonicity guessed from Poisson's ratio. In our test on 51 measured crystals, with r²SCAN's elastic constants, Slack's was typically off by a factor of 2.6, either way. The ground state's own program gives the stresses. Our own scripts fit the elastic constants to them, and apply the published formulas."}, "structure": {"cell": {"a": 4.706}, "sites": [["La", "1a", 0, 0, 0], ["In", "3c", 0, 0.5, 0.5]], "relaxed_in": "AM05", "starting_structure": "a calculated one from the Materials Project"}, "values": {"longitudinal_sound_speed_of_a_polycrystal_in_km/s": 3.6, "shear_sound_speed_of_a_polycrystal_in_km/s": 2.04, "Debye_mean_of_the_sound_speeds_in_km/s": 2.26, "highest_sound_speed_in_any_direction_in_km/s": 3.68, "lowest_sound_speed_in_any_direction_in_km/s": 1.9, "acoustic_impedance_of_a_polycrystal_in_MRayl": 27.7, "Debye_temperature_from_the_elastic_constants_in_K": 227, "least_lattice_thermal_conductivity_at_300_K_by_Cahill's_model_in_W/(m_K)": 0.47, "lattice_thermal_conductivity_at_300_K_by_Slack's_formula_in_W/(m_K)": null}, "notes_on_the_results": {"notes": ["Sound, from the elastic constants by VASP's AM05: in a polycrystal 3.60 km/s lengthwise and 2.04 in shear, from a bulk modulus of 57.2 GPa, a shear modulus of 31.9 GPa and a density of 7.70 g/cm³. Its acoustic impedance is 27.7 MRayl.", "The three waves' speeds in km/s are 3.50, 2.13 and 2.13 along a. Over all directions they range from 1.90 to 3.68.", "Debye temperature: 227 K, from a mean speed of 2.26 km/s, which is over the single crystal's directions and weights the slowest waves most.", "Cahill's model gives 0.47 W/(m K) at 300 K for the conductivity that its lattice would have as a glass, which is roughly the least that it could have.", "In AM05 it is a metal, whose electrons carry and scatter heat, so Slack's estimate is left out."]}, "run_times": {"this_calculation": ["The learned potential PET-OMat, finite-difference Hessian to precondition DFT's relaxation, 2 runs (4 atoms): 1 s each on 4 vCPUs (Intel Xeon).", "VASP, AM05 relaxation in a fixed cell for the elastic constants, 2 runs (4 atoms, 16×16×16 k-mesh, 1 step): 3.3 to 3.8 min each on 16 vCPUs.", "Together these used 1.9 vCPU-hours."]}}